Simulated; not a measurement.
{"formula": "La2Au5Zn3", "space_group": "Ibam", "property": "plasma frequency and Fermi velocity", "method": {"name": "r²SCAN", "program": "The DFT code and BoltzTraP2 26.3.1", "known_error": "In our tests on 28 metals, its plasma frequencies missed the measured ones by 13% in the median and were mostly too high, most of all in the magnets Fe and FeSn, at 1.7 and 2.6 times the measured."}, "notes": ["BoltzTraP2 interpolated the bands from 4508 irreducible k-points. The sums over the Fermi surface are at 300 K, without spin–orbit coupling. The plasma frequency is Drude's, unscreened. All electrons are taken to have one mean free path λ, which isn't calculated. Correlations that make electrons heavier are left out."], "values": {"plasma_frequency_eV": 3.83, "rms_fermi_velocity_1e5_m_per_s": 4.86, "resistivity_times_mean_free_path_1e-16_ohm_m2": 17.4, "lowest_plasma_frequency_eV": 3.61, "highest_plasma_frequency_eV": 4.22, "resistivity_times_mean_free_path_along_best_axis_1e-16_ohm_m2": 13.7, "resistivity_times_mean_free_path_along_worst_axis_1e-16_ohm_m2": 20.5}, "structure": {"cell": {"a": 10.83, "b": 12.527, "c": 6.155}, "sites": [["La", "8j", 0.2238, 0.1353, 0], ["Au", "4a", 0, 0, 0.25], ["Au", "8g", 0, 0.2825, 0.25], ["Au", "8j", 0.1704, 0.4045, 0], ["Zn", "4b", 0.5, 0, 0.25], ["Zn", "8j", 0.1017, 0.8574, 0]], "relaxed_in": "r²SCAN", "starting_structure": "a calculated one from the Alexandria database"}, "ground_state": {"method": "r²SCAN", "program": "dft", "energy_above_hull_meV_per_atom": 33, "magnetic_order": "none"}, "notes_on_the_results": {"notes": ["The plasma frequency is 4.22 eV along c, 3.64 along a and 3.61 along b, with a root mean square of 3.83. On their own k-mesh, these sums have 0.50 states per eV and atom at the Fermi level.", "The resistivity times λ is 13.7 × 10⁻¹⁶ Ω m² along c, 19.8 along b and 20.5 along a, with a harmonic mean of 17.4."]}, "run_times": {"this_property": ["r²SCAN single point with band energies, 19 runs (20 atoms, 144 k-points): from 15 s (bands at 51 k-points) to 7.1 min (bands at 578 k-points) on 16 vCPUs, summing to 43 min.", "BoltzTraP2, band interpolation and Boltzmann transport, 5 runs (20 atoms): from 4 s (10 bands, 51 irreducible k-points) to 16 s (10 bands, 1,718 irreducible k-points) on 4 vCPUs (Intel Xeon), summing to 33 s.", "BoltzTraP2, band interpolation and Boltzmann transport (20 atoms, 10 bands, 4,508 irreducible k-points): 65 s on 32 vCPUs (Intel Xeon).", "Together these used 12 vCPU-hours."]}}